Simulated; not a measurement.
{"formula": "PtSbSe4", "space_group": "C2/m", "property": "electric field gradients and quadrupole couplings", "method": {"name": "r²SCAN+rVV10", "program": "dft", "known_error": "In our tests on 74 crystals, 83 quadrupole couplings of various elements lay typically 10% from the measured ones, and within 25% four times in five, though small ones can be far off."}, "notes": ["The gradients are for atoms at rest. Vzz is the tensor's principal value of largest size. A coupling is the size of eQVzz/h, for the isotope's tabulated quadrupole moment Q (Stone, IAEA, INDC(NDS)-0833, 2021). A site's number counts its element's sites in the structure's order.", "Spin–orbit coupling is left out, which can move the gradients at and beside Pt and Sb. In our tests it moved some heavy elements' by next to nothing, and Bi's in Bi₂Se₃ by over half."], "caution": "Some of these results are doubtful; see the notes after them.", "values": {"sites": {"Pt": {"Vzz_1e21_V_per_m2": null}, "Sb": {"Vzz_1e21_V_per_m2": 5.52, "asymmetry": 0.41, "Vzz_axis": "at 56° to its shortest bond (to Se)", "isotope": "121Sb", "quadrupole_coupling_size_MHz": 72.5, "highest_NQR_line_MHz": 21.1}, "Se1": {"Vzz_1e21_V_per_m2": 11.1, "asymmetry": 0.45}, "Se2": {"Vzz_1e21_V_per_m2": -9.99, "asymmetry": 0.51}}}, "structure": {"cell": {"a": 11.89, "b": 3.768, "c": 6.544, "beta": 101.05}, "sites": [["Pt", "2a", 0, 0, 0], ["Sb", "2d", 0, 0.5, 0.5], ["Se", "4i", 0.133, 0, 0.3494], ["Se", "4i", 0.3777, 0, 0.0955]], "relaxed_in": "r²SCAN+rVV10", "starting_structure": "a calculated one from the Alexandria database"}, "ground_state": {"method": "r²SCAN+rVV10", "program": "dft", "energy_above_hull_meV_per_atom": 47, "magnetic_order": "none"}, "notes_on_the_results": {"notes": ["In 10²¹ V/m², Vzz comes out as +5.46 (asymmetry 0.62) at Pt. That isn't given as a value, since it's what is left of large parts that cancel, on which our codes have disagreed.", "By Löwdin's projections, Sb's p orbital along the axis of Vzz holds 0.82 electrons, and the two across it 0.86 each on average. These counts move charge from anions to cations, so they compare only between sites with like neighbours, and to about 0.03 electron. In our tests an imbalance of under 0.2 electron followed the gradient poorly.", "At Se1 and Se2, a coarser mesh of k-points may change the gradient by up to a quarter, or by 0.04 × 10²¹ V/m² where it is small."]}, "run_times": {"this_property": ["r²SCAN+rVV10 single point with electric field gradients, 2 runs (6 atoms): 16 s (1,470 k-points) and 28 s (3,240 k-points) on 16 vCPUs (AMD EPYC).", "r²SCAN+rVV10 single point (6 atoms, 756 k-points): 15 s on 16 vCPUs (AMD EPYC).", "Together these used 16 vCPU-minutes."]}}